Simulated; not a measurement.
{"formula": "ScVGe", "space_group": "P4/nmm", "property": "plasma frequency and Fermi velocity", "method": {"name": "r²SCAN", "program": "The DFT code and BoltzTraP2 26.3.1", "known_error": "In our tests on 28 metals, its plasma frequencies missed the measured ones by 13% in the median and were mostly too high, most of all in the magnets Fe and FeSn, at 1.7 and 2.6 times the measured."}, "notes": ["BoltzTraP2 interpolated the bands from 195 irreducible k-points. The sums over the Fermi surface are at 300 K, without spin–orbit coupling. The plasma frequency is Drude's, unscreened. All electrons are taken to have one mean free path λ, which isn't calculated. Correlations that make electrons heavier are left out.", "These are the figures of the magnetic order that is given, and can change much with that order."], "caution": "The crystal's structure or ground state is in some doubt; see the notes after the results.", "values": {"plasma_frequency_eV": 3.3, "rms_fermi_velocity_1e5_m_per_s": 3.87, "resistivity_times_mean_free_path_1e-16_ohm_m2": 18.4, "lowest_plasma_frequency_eV": 2.31, "highest_plasma_frequency_eV": 3.7, "resistivity_times_mean_free_path_along_best_axis_1e-16_ohm_m2": 15.1, "resistivity_times_mean_free_path_along_worst_axis_1e-16_ohm_m2": 32.5, "spin_polarisation_of_current_percent": 30}, "structure": {"origin_choice": 2, "cell": {"a": 3.753, "c": 7.25}, "sites": [["Sc", "2c", 0.25, 0.25, 0.3498], ["V", "2a", 0.75, 0.25, 0], ["Ge", "2c", 0.25, 0.25, 0.7526]], "relaxed_in": "r²SCAN", "starting_structure": "a calculated one from the Alexandria database"}, "ground_state": {"method": "r²SCAN", "program": "dft", "energy_above_hull_meV_per_atom": 0, "magnetic_order": "ferromagnetic", "kind_of_order_is_decided_in_this_method": false}, "notes_on_the_results": {"notes": ["The plasma frequency is 3.70 eV in the ab plane and 2.31 along c, with a root mean square of 3.30.", "The resistivity times λ is 15.1 × 10⁻¹⁶ Ω m² in the ab plane and 32.5 along c, with a harmonic mean of 18.4.", "The mean plasma frequency is 2.67 eV for the majority spin and 1.95 eV for the minority spin, which add in squares. In these sums the two spins have 0.32 and 0.16 states per eV and atom, with root-mean-square velocities of 3.81 and 3.97 × 10⁵ m/s. With one relaxation time, the current's spin polarisation is 30%, in favour of the majority spin.", "The remaining notes are on the crystal's structure and ground state.", "The magnetic order is undecided, since the lowest states are too close to rank with confidence. DFT often gives a metal weak moments that the real one lacks, so this one's may not be real."]}, "run_times": {"this_property": ["r²SCAN single point with band energies, 3 runs (6 atoms, 968 k-points, spin-polarised): from 13 s (bands at 195 k-points) to 16 s (bands at 320 k-points) on 16 vCPUs, summing to 45 s.", "BoltzTraP2, band interpolation and Boltzmann transport, 2 runs (6 atoms, 10 bands): 5 s (84 irreducible k-points) and 5 s (195 irreducible k-points) on 4 vCPUs (Intel Xeon).", "Together these used 13 vCPU-minutes."]}}